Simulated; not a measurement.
{"material": "amorphous Zn₆₆In₂₁Ga₁₃ oxide", "family": "amorphous oxide semiconductors", "design": {"base": "Zn", "second": "Ga", "second_percent": 13, "third": "In", "third_percent": 21, "fourth": null, "fourth_percent": 0}, "nominal_atomic_percent": {"Ga": 5.99, "In": 9.68, "O": 53.92, "Zn": 30.41}, "method": "One cell of this glass, which learned potentials quenched from the melt and DFT then relaxed. One cell's values scatter about the glass's. Springs kept the hot anions from pairing. So fast a quench leaves more disorder than a real glass has, and the composition may really crystallise or unmix. VASP then calculated the cells in r²SCAN+rVV10 at one k-point, without spin. A cell counts as relaxed if no force is over 0.15 eV/Å. A learned potential proposes how the ions follow a strain or a field, and directions in which it slides are pinned. That can leave one cell's modulus a fifth too high. The moduli are Voigt's averages, an upper bound. Neighbours are counted within 1.32 times the cation's usual distance to its three nearest anions, and their means are over the cations. The mean bond length averages each kind of bond's median. The formation energy is from the elements' crystals and molecules, whose runs had their own cutoff and k-meshes, with no correction. The electrons' responses are plain r²SCAN's. ε∞ is from our DFT code, by perturbation theory on a 3×3×3 mesh, with the cells as VASP had relaxed them. The ions' part of κ is VASP's, with Born charges from a finite field at one k-point. The spectrum is VASP's, of independent electrons on a 3×3×3 mesh, with the empty bands raised by HSE06's shift. Tauc's line is fitted where α is 30,000 to 200,000 per cm, and no gap is given where it ends well below the cells' lowest transitions. The index is at 633 nm, from our DFT code's ε∞, with that spectrum's dispersion.", "check_against_measurements": {"summary": "Against measurements on dense films and bulk glasses of oxides and oxynitrides, this method's mean error, and its root-mean-square error in a change, were: density 1% low and 5% (45 cases); Young's modulus 18% low and 21% (29 cases); index 1% high and 3% (34 cases); dielectric constant κ 3% low and 37% (76 cases); Tauc gap 13% low and 23% (31 cases, and 1 with no value). Over amorphous materials of all sorts, they were 1% high and 2% for 50 bond lengths, and 1% high and 13% for 53 coordination numbers. No formation energy or thermal conductivity was compared. Those cases had ε∞ from VASP's finite field at one k-point, so the index and κ with our DFT code's ε∞ haven't been compared with measurements.", "properties": {"density": {"bar": "met", "least_change_taken_as_resolved": "12%"}, "Young's modulus": {"bar": "missed, with an error in a change of 21% (23% among films), against a bar of 11% and 64% for predicting no change", "least_change_taken_as_resolved": "26%"}, "refractive index": {"bar": "missed, with an error in a change of 4.1% among films, against a bar of 3.5% and 19% for predicting no change", "least_change_taken_as_resolved": "7%"}, "dielectric constant κ": {"bar": "missed, with an error in a change of 37% (45% among films), against a bar of 15% and 90% for predicting no change", "least_change_taken_as_resolved": "57%"}, "mean bond length": {"bar": "missed, with an error in a change of 2.7% among films, against a bar of 2% and 22% for predicting no change", "least_change_taken_as_resolved": "4%"}, "mean coordination number": {"bar": "missed, with an error in a change of 13% (15% among films), against a bar of 10% and 69% for predicting no change", "least_change_taken_as_resolved": "17%"}}}, "atoms_in_the_cell": {"Ga": 6, "In": 10, "O": 55, "Zn": 31}, "density_g_per_cm3": 5.654, "youngs_modulus_gpa": 95.671, "mean_coordination": 4.404, "mean_bond_length_angstrom": 2.017, "formation_energy_ev_per_atom": -1.65, "static_dielectric_constant": 11.133, "refractive_index": 2.108, "bulk_modulus_gpa": 99.251, "shear_modulus_gpa": 35.716, "electronic_dielectric_constant": 4.15, "hse06_gap_between_levels_at_gamma_ev": 2.386, "failures": [], "structure_from_the_learned_potential": {"cubic_cell_side_angstrom": 10.977, "positions_angstrom": {"Ga": [[3.405, 3.717, 3.888], [8.658, 8.374, 3.989], [5.057, 2.9, 6.711], [3.445, 7.406, 1.823], [7.108, 10.091, 9.076], [10.606, 5.248, 8.373]], "In": [[5.995, 6.117, 3.045], [9.454, 10.544, 6.707], [8.482, 9.24, 0.881], [5.461, 7.755, 10.568], [6.122, 8.41, 6.218], [5.534, 5.69, 7.931], [2.717, 7.396, 8.062], [4.577, 0.68, 4.569], [0.117, 2.827, 3.417], [0.143, 0.184, 0.801]], "O": [[10.489, 8.725, 0.573], [4.142, 6.47, 9.374], [9.501, 7.112, 2.963], [4.424, 7.141, 6.639], [4.746, 6.263, 1.14], [8.343, 8.885, 9.705], [2.757, 9.632, 7.878], [5.521, 9.154, 8.912], [8.17, 9.886, 3.022], [8.631, 1.456, 7.414], [1.17, 10.595, 10.012], [3.814, 8.809, 0.589], [9.071, 0.266, 0.812], [1.752, 6.793, 1.533], [5.167, 1.38, 7.904], [2.27, 2.747, 2.808], [2.593, 5.221, 4.52], [6.179, 1.901, 5.333], [4.92, 10.774, 2.778], [8.507, 3.231, 10.331], [0.205, 0.723, 6.562], [5.635, 3.526, 10.791], [7.642, 4.913, 4.361], [10.658, 9.402, 7.939], [9.965, 6.922, 8.019], [2.494, 0.111, 4.94], [7.402, 10.008, 7.152], [9.498, 4.188, 7.313], [10.858, 0.799, 2.874], [1.416, 5.323, 7.779], [5.041, 4.152, 3.205], [9.183, 2.18, 4.45], [6.644, 8.403, 1.203], [2.547, 4.274, 10.551], [6.836, 6.235, 9.669], [7.35, 2.056, 2.261], [4.066, 4.262, 7.459], [6.684, 3.883, 7.329], [7.291, 5.133, 1.684], [0.706, 3.18, 5.403], [4.797, 10.011, 5.921], [1.785, 7.762, 6.054], [2.199, 2.033, 8.082], [1.434, 7.572, 9.717], [7.192, 6.756, 6.971], [4.279, 7.535, 3.456], [10.682, 5.153, 10.183], [1.854, 10.203, 1.72], [3.673, 2.511, 5.345], [3.616, 1.332, 0.061], [0.686, 2.152, 0.175], [6.781, 0.621, 10.042], [9.662, 8.886, 5.397], [10.319, 4.17, 2.092], [6.833, 7.899, 4.225]], "Zn": [[10.012, 2.435, 6.257], [6.074, 3.395, 1.744], [4.433, 10.531, 7.943], [1.588, 4.75, 6.009], [10.548, 8.392, 9.566], [2.035, 1.362, 9.83], [8.183, 3.065, 8.435], [7.415, 2.95, 4.132], [3.337, 6.889, 5.012], [5.198, 1.782, 9.939], [6.122, 9.315, 2.853], [6.873, 0.937, 6.855], [10.887, 7.947, 6.589], [1.895, 1.717, 6.148], [7.999, 5.061, 6.234], [1.106, 10.703, 8.036], [8.156, 7.222, 8.626], [2.015, 9.057, 10.845], [4.323, 4.958, 10.766], [2.56, 3.853, 8.606], [1.474, 10.915, 3.425], [2.773, 9.464, 5.907], [2.408, 2.847, 0.921], [3.73, 10.765, 1.271], [0.046, 7.423, 1.929], [7.367, 4.762, 10.766], [10.302, 3.559, 0.224], [8.894, 5.21, 2.805], [8.808, 0.775, 2.979], [1.406, 5.882, 10.775], [7.837, 1.653, 0.344]]}}, "structure_relaxed_by_dft": {"cubic_cell_side_angstrom": 10.952, "positions_angstrom": {"Ga": [[3.393, 3.718, 3.874], [8.625, 8.348, 3.979], [5.042, 2.899, 6.69], [3.429, 7.424, 1.816], [7.109, 10.072, 9.045], [10.585, 5.24, 8.367]], "In": [[5.994, 6.119, 3.006], [9.443, 10.528, 6.665], [8.437, 9.213, 0.902], [5.46, 7.733, 10.539], [6.115, 8.396, 6.218], [5.526, 5.679, 7.91], [2.703, 7.366, 8.042], [4.565, 0.685, 4.551], [0.108, 2.789, 3.417], [0.133, 0.142, 0.803]], "O": [[10.452, 8.73, 0.589], [4.129, 6.456, 9.352], [9.474, 7.094, 2.941], [4.422, 7.128, 6.625], [4.724, 6.255, 1.145], [8.328, 8.857, 9.705], [2.754, 9.599, 7.878], [5.529, 9.107, 8.865], [8.118, 9.867, 3.022], [8.618, 1.439, 7.421], [1.158, 10.575, 9.979], [3.831, 8.806, 0.559], [9.037, 0.257, 0.802], [1.748, 6.761, 1.553], [5.152, 1.376, 7.881], [2.257, 2.716, 2.816], [2.584, 5.233, 4.49], [6.166, 1.896, 5.312], [4.911, 10.764, 2.761], [8.488, 3.213, 10.308], [0.212, 0.732, 6.53], [5.618, 3.524, 10.754], [7.628, 4.908, 4.345], [10.625, 9.388, 7.914], [9.948, 6.914, 8.003], [2.501, 0.105, 4.931], [7.402, 9.984, 7.122], [9.479, 4.179, 7.297], [10.83, 0.763, 2.868], [1.422, 5.327, 7.771], [5.034, 4.161, 3.201], [9.163, 2.156, 4.454], [6.624, 8.324, 1.236], [2.527, 4.258, 10.538], [6.823, 6.219, 9.642], [7.32, 2.049, 2.264], [4.046, 4.271, 7.43], [6.666, 3.875, 7.312], [7.279, 5.11, 1.672], [0.702, 3.193, 5.389], [4.801, 9.997, 5.907], [1.788, 7.736, 6.039], [2.188, 2.034, 8.057], [1.422, 7.551, 9.696], [7.184, 6.742, 6.956], [4.279, 7.581, 3.443], [10.634, 5.146, 10.183], [1.86, 10.135, 1.71], [3.661, 2.514, 5.334], [3.603, 1.343, 0.058], [0.678, 2.12, 0.195], [6.735, 0.599, 10.041], [9.655, 8.876, 5.366], [10.309, 4.142, 2.096], [6.807, 7.857, 4.23]], "Zn": [[9.995, 2.442, 6.264], [6.044, 3.384, 1.734], [4.427, 10.502, 7.931], [1.585, 4.764, 5.989], [10.523, 8.399, 9.555], [2.02, 1.366, 9.806], [8.16, 3.059, 8.418], [7.399, 2.949, 4.121], [3.359, 6.879, 4.993], [5.179, 1.792, 9.896], [6.055, 9.259, 2.872], [6.865, 0.937, 6.826], [10.864, 7.93, 6.57], [1.898, 1.725, 6.123], [7.989, 5.058, 6.213], [1.103, 10.69, 8.003], [8.147, 7.211, 8.605], [2.048, 9.048, 10.768], [4.303, 4.952, 10.746], [2.559, 3.85, 8.595], [1.482, 10.862, 3.416], [2.784, 9.436, 5.897], [2.398, 2.837, 0.933], [3.729, 10.749, 1.251], [0.057, 7.433, 1.931], [7.36, 4.751, 10.737], [10.279, 3.528, 0.226], [8.885, 5.187, 2.794], [8.778, 0.763, 2.982], [1.391, 5.87, 10.769], [7.809, 1.645, 0.347]]}}, "run_times": ["r²SCAN response to a field in our DFT code, 4 runs (102 atoms): 28 to 29 s each on one H100."]}